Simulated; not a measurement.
{"formula": "KBaSiO3(OH)", "space_group": "P2_1", "property": "orbital make-up of the electronic states", "method": {"name": "r²SCAN, with Löwdin's projections of the states", "program": "our DFT code", "known_error": "In our tests on 61 crystals, our DFT code and VASP agreed within 0.05 eV on a centre and 1 point on a share nine times in ten, but another choice of orbitals often changes a share by 10 to 60% of itself, and typically moves a centre by 0.1 eV, or by 0.3 for an early metal's d and 0.7 for a metal's p."}, "notes": ["Our DFT code projects the states on free atoms' orbitals, made orthogonal by Löwdin's method, and our own script averages over energy, so counts and shares are approximate.", "A shell's centre is the mean energy of the middle 80% of its filled states, over all its element's atoms, and its marks are the means around their 10% and 90% points. Its count includes its share of the bonds, so a formally empty shell has one too.", "What a shell has below the lowest energy that is counted, as in the 2s bands of N, O and F, is left out, so its count can be short.", "Energies are from the valence-band top, and states are counted down to −12 eV, or −17 for K 3p and Ba 5p. A shell may have gaps between its marks, so its centre is a mean and needn't be a level. Weight in a distant band can pull a mark far out, and the centre too.", "The shares of the highest filled and the lowest empty state are means over any states that are degenerate with them. Those within 0.3 eV can differ, since a flatter band nearby can outweigh that state.", "The empty d shell of Ba is projected on for the shares, and not for the counts.", "The d shell of Ba is wide enough to take in part of the neighbours' states, so its weight in the filled states can be too high.", "These states are calculated without spin–orbit coupling, which would split Ba 5p.", "The remaining notes are on the crystal's structure and ground state.", "The gap in r²SCAN is typically 20 to 30% too narrow, by our tests."], "caution": "Some of these results are doubtful; see the notes after them.", "values": {"filled_shells": {"K 3p": {"electrons_per_atom": 6.0, "centre_eV": -12.02, "lower_mark_eV": -12.1, "upper_mark_eV": -11.9}, "Ba 5p": {"electrons_per_atom": 5.9, "centre_eV": -10.36, "lower_mark_eV": -10.5, "upper_mark_eV": -9.1}, "H 1s": {"electrons_per_atom": 0.4, "centre_eV": -6.78, "lower_mark_eV": -7.4, "upper_mark_eV": -3.8}, "Si 3p": {"electrons_per_atom": 0.9, "centre_eV": -3.3, "lower_mark_eV": -6.3, "upper_mark_eV": -1.5}, "O 2p": {"electrons_per_atom": 5.2, "centre_eV": -2.0, "lower_mark_eV": -5.4, "upper_mark_eV": -0.3}}, "shares_within_0.3_eV_of_the_valence_band_top_percent": {"O 2p": 95, "Ba 5d": 2, "the rest": 3}, "shares_within_0.3_eV_of_the_conduction_band_bottom_percent": {"Ba 5d": 12, "O 2p": 3, "H 1s": 1, "the rest": 84}, "shares_of_the_highest_filled_state_percent": {"O 2p": 96, "Ba 5d": 1, "the rest": 3}, "shares_of_the_lowest_empty_state_percent": {"Ba 5d": 10, "O 2p": 1, "H 1s": 1, "the rest": 87}}, "structure": {"cell": {"a": 5.805, "b": 8.069, "c": 5.948, "beta": 118.6}, "sites": [["K", "2a", 0.1281, 0, 0.3014], ["Ba", "2a", 0.4811, 0.2534, 0.9989], ["H", "2a", 0.0129, 0.2836, 0.4459], ["Si", "2a", 0.2056, 0.5181, 0.3789], ["O", "2a", 0.009, 0.6746, 0.3283], ["O", "2a", 0.0143, 0.3436, 0.2988], ["O", "2a", 0.3436, 0.5171, 0.1989], ["O", "2a", 0.4109, 0.5007, 0.6821]], "relaxed_in": "r²SCAN", "starting_structure": "a calculated one from the Materials Project"}, "ground_state": {"method": "r²SCAN", "program": "our DFT code", "energy_above_hull_meV_per_atom": 22, "magnetic_order": "none"}, "notes_on_the_results": {"notes": ["The highest energy at which K 3p holds most of the states is −11.90 eV, and the next band begins 1.15 eV above that. The highest energy at which Ba 5p holds most of the states is −10.10 eV, and the next band begins 2.60 eV above that.", "The rest of the states lies in shells that aren't named, such as most elements' outer s, or in no orbital, as between the atoms. At the conduction-band bottom it is so large that the named shells are a poor description. Most metals' empty p shells aren't projected on, so their neighbours' counts and shares take in part of that weight."]}, "run_times": {"this_property": ["Our DFT code, r²SCAN single point with density of states, 2 runs (16 atoms, 75 k-points, 847-point k-mesh for the density of states): 43 to 92 s each on 16 vCPUs.", "Of these, the runs added for the analysis of the shells (methods run: r²SCAN) used 25 vCPU-minutes.", "Of these, the runs added for the analysis of the band edges (methods run: r²SCAN) used 11 vCPU-minutes.", "A calculation may also rest on runs that weren't added for it."]}}